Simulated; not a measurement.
{"formula": "Zr2Rh5Si3", "space_group": "Cmc2_1", "property": "orbital make-up of the electronic states", "method": {"name": "r²SCAN, with Löwdin's projections of the states", "program": "our DFT code", "known_error": "In our tests on 61 crystals, our DFT code and VASP agreed within 0.05 eV on a centre and 1 point on a share nine times in ten, but another choice of orbitals often changes a share by 10 to 60% of itself, and typically moves a centre by 0.1 eV, or by 0.3 for an early metal's d and 0.7 for a metal's p."}, "notes": ["Our DFT code projects the states on free atoms' orbitals, made orthogonal by Löwdin's method, and our own script averages over energy, so counts and shares are approximate.", "A shell's centre is the mean energy of the middle 80% of its filled states, over all its element's atoms, and its marks are the means around their 10% and 90% points. Its count includes its share of the bonds, so a formally empty shell has one too.", "Energies are from the Fermi level, and states are counted down to −12 eV, or −17 for Zr 4d and Si 3p. A shell may have gaps between its marks, so its centre is a mean and needn't be a level. Weight in a distant band can pull a mark far out, and the centre too.", "Densities of states are of both spins, and are converged to about 5%, except beside narrow peaks and in dips. Those at the Fermi level are averaged over about 0.1 eV, so beside a steep edge they take in its tail.", "The rest of the states lies in shells that aren't named, such as most elements' outer s, or in no orbital, as between the atoms. Most metals' empty p shells aren't projected on, so their neighbours' counts and shares take in part of that weight."], "structure": {"cell": {"a": 3.913, "b": 23.571, "c": 6.471}, "sites": [["Zr", "4a", 0, 0.0204, 0], ["Zr", "4a", 0, 0.3246, 0.0273], ["Rh", "4a", 0, 0.0979, 0.367], ["Rh", "4a", 0, 0.2076, 0.2477], ["Rh", "4a", 0, 0.2085, 0.8301], ["Rh", "4a", 0, 0.3728, 0.5327], ["Rh", "4a", 0, 0.4444, 0.1639], ["Si", "4a", 0, 0.1121, 0.7575], ["Si", "4a", 0, 0.2695, 0.5374], ["Si", "4a", 0, 0.4542, 0.7908]], "relaxed_in": "r²SCAN", "starting_structure": "a calculated one from the Alexandria database"}, "values": {"filled_shells": {"Zr 4d": {"electrons_per_atom": 3.0, "centre_eV": -2.94, "lower_mark_eV": -6.8, "upper_mark_eV": -0.6}, "Rh 4d": {"electrons_per_atom": 8.3, "centre_eV": -3.26, "lower_mark_eV": -5.5, "upper_mark_eV": -1.3}, "Si 3p": {"electrons_per_atom": 2.8, "centre_eV": -4.32, "lower_mark_eV": -6.2, "upper_mark_eV": -1.2}}, "states_at_the_fermi_level_per_eV_per_atom": 0.46, "mean_states_per_eV_per_atom_in_ranges_from_the_fermi_level": {"−1.5 to 0 eV": 0.53, "−0.3 to 0 eV": 0.44, "0 to 0.3 eV": 0.52, "0 to 1.5 eV": 0.56}, "shares_at_the_fermi_level_percent": {"Rh 4d": 57, "Zr 4d": 24, "Si 3p": 13, "the rest": 7}, "states_at_the_fermi_level_per_eV_per_atom_of_its_element": {"Zr 4d": 0.55, "Rh 4d": 0.52, "Si 3p": 0.2}}, "ground_state": {"method": "r²SCAN", "program": "our DFT code", "energy_above_hull_meV_per_atom": 48, "magnetic_order": "none"}, "notes_on_the_results": {"notes": ["Within 1.5 eV of the Fermi level the density of states, per eV and atom and averaged over about 0.1 eV, is highest (0.90) at the lower end of that range. Within 1.5 eV of the Fermi level it is lowest (0.31) at +1.15 eV."]}, "run_times": {"this_property": ["Our DFT code, r²SCAN single point with density of states (20 atoms, 486 k-points, 2,890-point k-mesh for the density of states): 7.2 min on 16 vCPUs (Intel Xeon)."]}}